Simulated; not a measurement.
{"formula": "(H3O)(HF)3F", "space_group": "P-1", "property": "electric field gradients and quadrupole couplings", "method": {"name": "r²SCAN+rVV10", "program": "dft", "known_error": "In our tests on 74 crystals, 83 quadrupole couplings of various elements lay typically 10% from the measured ones, and within 25% four times in five, though small ones can be far off."}, "notes": ["The gradients are for atoms at rest. Vzz is the tensor's principal value of largest size. A coupling is the size of eQVzz/h, for the isotope's tabulated quadrupole moment Q (Stone, IAEA, INDC(NDS)-0833, 2021). A site's number counts its element's sites in the structure's order.", "Our tests had no ²H. Where water or a CH₃, NH₃ or NH₄ group turns, a measured coupling is an average, and can be far smaller.", "The remaining notes are on the crystal's structure and ground state.", "In a crystal of molecules, the gap in r²SCAN+rVV10 was typically 35 to 45% narrower than by G₀W₀ in our tests."], "structure": {"cell": {"a": 5.374, "b": 6.049, "c": 6.731, "alpha": 101.04, "beta": 114.83, "gamma": 106.97}, "sites": [["O", "2i", 0.1044, 0.1596, 0.3952], ["H", "2i", 0.0737, 0.2713, 0.503], ["H", "2i", 0.0994, 0.9739, 0.74], ["H", "2i", 0.1044, 0.6794, 0.2479], ["H", "2i", 0.2246, 0.2583, 0.3363], ["H", "2i", 0.3774, 0.8117, 0.104], ["H", "2i", 0.4138, 0.3113, 0.1152], ["F", "2i", 0.03, 0.5964, 0.3351], ["F", "2i", 0.1966, 0.8152, 0.1173], ["F", "2i", 0.3849, 0.1792, 0.9118], ["F", "2i", 0.4288, 0.4046, 0.2618]], "relaxed_in": "r²SCAN+rVV10", "starting_structure": "a calculated one from the Materials Project"}, "values": {"sites": {"O": {"Vzz_1e21_V_per_m2": -13.7, "asymmetry": 0.11, "Vzz_axis": "at 73° to the line to its nearest atom, an H", "isotope": "17O", "quadrupole_coupling_size_MHz": 8.46, "highest_NQR_line_MHz": 2.53}, "H1": {"Vzz_1e21_V_per_m2": 2.9, "asymmetry": 0.13, "isotope": "2H", "quadrupole_coupling_size_MHz": 0.2, "highest_NQR_line_MHz": 0.157}, "H2": {"Vzz_1e21_V_per_m2": 2.04, "asymmetry": 0.19, "isotope": "2H", "quadrupole_coupling_size_MHz": 0.141, "highest_NQR_line_MHz": 0.113}, "H3": {"Vzz_1e21_V_per_m2": 2.73, "asymmetry": 0.03, "isotope": "2H", "quadrupole_coupling_size_MHz": 0.189, "highest_NQR_line_MHz": 0.143}, "H4": {"Vzz_1e21_V_per_m2": 2.5, "asymmetry": 0.17, "isotope": "2H", "quadrupole_coupling_size_MHz": 0.173, "highest_NQR_line_MHz": 0.137}, "H5": {"Vzz_1e21_V_per_m2": 1.72, "asymmetry": 0.01, "isotope": "2H", "quadrupole_coupling_size_MHz": 0.119, "highest_NQR_line_MHz": 0.089}, "H6": {"Vzz_1e21_V_per_m2": 2.16, "asymmetry": 0.04, "isotope": "2H", "quadrupole_coupling_size_MHz": 0.149, "highest_NQR_line_MHz": 0.113}, "F1": {"Vzz_1e21_V_per_m2": 19.2, "asymmetry": 0.18}, "F2": {"Vzz_1e21_V_per_m2": 15.7, "asymmetry": 0.37}, "F3": {"Vzz_1e21_V_per_m2": -8.66, "asymmetry": 0.33}, "F4": {"Vzz_1e21_V_per_m2": 17.1, "asymmetry": 0.29}}}, "ground_state": {"method": "r²SCAN+rVV10", "program": "dft", "energy_above_hull_meV_per_atom": 0, "magnetic_order": "none"}, "notes_on_the_results": {"notes": ["By Löwdin's projections, O's p orbital along the axis of Vzz holds 1.92 electrons, and the two across it 1.53 each on average. These counts move charge from anions to cations, so they compare only between sites with like neighbours, and to about 0.03 electron. In our tests such counts followed large changes of a gradient, but not always those of about 10%."]}, "run_times": {"this_property": ["r²SCAN+rVV10 single point with electric field gradients (22 atoms, 240 k-points): 10 s on 16 vCPUs (AMD EPYC).", "r²SCAN+rVV10 single point (22 atoms, 240 k-points): 12 s on 16 vCPUs (AMD EPYC).", "Together these used 5.9 vCPU-minutes."]}}